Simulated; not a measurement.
{"formula": "CdTe", "space_group": "Fm-3m", "property": "Raman spectrum", "method": {"name": "harmonic modes at Γ, from force constants by displacements in r²SCAN+rVV10", "program": "The DFT code, with our own scripts for the modes and their symmetries", "known_error": "In our tests on 8 metals, half of 23 measured Raman lines were met within 2.1%, but three were 13 to 15% off."}, "notes": ["The k-points can move a metal's low modes far: in our tests a denser mesh raised one by half in one metal, and made a large imaginary one real in another.", "The values leave out spin–orbit coupling."], "caution": "Some of these results are doubtful; see the notes after them.", "values": {"lines_allowed_by_symmetry": 0, "strongest_line_cm-1": null, "strongest_line_percent_of_area": null, "strongest_line_efficiency_1e-9_per_cm_per_sr": 0, "total_efficiency_1e-9_per_cm_per_sr": 0, "lines": [], "optical_modes_by_where_symmetry_allows_them": {"infrared": "T1u"}}, "structure": {"cell": {"a": 6.044}, "sites": [["Cd", "4a", 0, 0, 0], ["Te", "4b", 0.5, 0.5, 0.5]], "relaxed_in": "r²SCAN+rVV10", "starting_structure": "a calculated one from the Materials Project"}, "ground_state": {"method": "r²SCAN+rVV10", "program": "dft", "energy_above_hull_meV_per_atom": 119, "magnetic_order": "none"}, "notes_on_the_results": {"notes": ["There is no first-order Raman line. Weaker scattering by pairs of phonons isn't calculated.", "Its harmonic spectrum, by frozen waves, has a mode of 24i cm⁻¹ at L, so the crystal may distort at 0 K, and all of this is for the undistorted structure.", "The remaining notes are on the crystal's structure and ground state.", "The crystal lies 119 meV per atom above another structure of this formula, a measured one (COD 9008840) in space group F-43m."]}, "run_times": {"this_property": ["r²SCAN+rVV10 finite-difference Γ-point phonons with their ground state (2 atoms, 15×15×15 k-mesh): 19 s on 16 vCPUs (Intel Xeon)."]}}